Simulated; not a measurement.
{"material": "amorphous Ge₂₅Si₂₅Te₂₈Se₂₂", "family": "selector and phase-change alloys", "design": {"base": "Te", "second": "Se", "second_percent": 22, "third": "Ge", "third_percent": 25, "fourth": "Si", "fourth_percent": 25}, "nominal_atomic_percent": {"Ge": 25.0, "Se": 22.0, "Si": 25.0, "Te": 28.0}, "method": "One cell of this glass, which learned potentials quenched from the melt and DFT then relaxed. One cell's values scatter about the glass's. The melts were cooled under a load, which was chosen to bring six trial glasses near their measured densities. So fast a quench leaves more disorder than a real glass has, and the composition may really crystallise or unmix. VASP then calculated the cells in r²SCAN+rVV10 at one k-point, without spin. A cell counts as relaxed if no force is over 0.15 eV/Å. A learned potential proposes how the ions follow a strain or a field, and directions in which it slides are pinned. That can leave one cell's modulus a fifth too high. The moduli are Voigt's averages, an upper bound. Neighbours are counted within 0.4 Å of the sum of their covalent radii but not across four-membered rings, and their means are over the atoms. The mean bond length averages each kind of bond's median. The formation energy is from the elements' crystals and molecules, whose runs had their own cutoff and k-meshes, with no correction. The electrons' responses are plain r²SCAN's. The spectrum is of independent electrons on a finer mesh, with the empty bands raised by HSE06's shift. Tauc's line is fitted where α is 100,000 to 400,000 per cm. The index is at 1550 nm, from that spectrum alone. The index leaves out the defects' absorption, below the Tauc gap or under 0.25 eV in r²SCAN. A nearly gapless cell's index can be a fifth from the others'.", "check_against_measurements": {"summary": "Against measurements on chalcogenide films and glasses, this method's mean error, and its root-mean-square error in a change, were: density 3% low and 4% (32 cases, and 1 with no value); Young's modulus 14% low and 20% (32 cases); index 7% high and 11% (18 cases); dielectric constant κ 4% high and 24% (8 cases, and 2 with no value); Tauc gap 22% low and 29% (27 cases). Over amorphous materials of all sorts, they were 1% high and 2% for 50 bond lengths, and 1% high and 13% for 53 coordination numbers. Between like materials the Tauc gap did no better than predicting no change. There were too few cases to judge dielectric constant κ. No formation energy or thermal conductivity was compared.", "properties": {"density": {"bar": "met", "least_change_taken_as_resolved": "10%"}, "Young's modulus": {"bar": "missed, with an error in a change of 20%, against a bar of 13% and 44% for predicting no change", "least_change_taken_as_resolved": "22%"}, "refractive index": {"bar": "missed, with an error in a change of 11%, against a bar of 3.5% and 22% for predicting no change", "least_change_taken_as_resolved": "13%"}, "mean bond length": {"bar": "missed, with an error in a change of 2.7% among films, against a bar of 2% and 22% for predicting no change", "least_change_taken_as_resolved": "4%"}, "mean coordination number": {"bar": "missed, with an error in a change of 13% (15% among films), against a bar of 10% and 69% for predicting no change", "least_change_taken_as_resolved": "17%"}}, "failed": {"Tauc gap, between like materials": "an error in a change of 29%, against a bar of 9% and 24% for predicting no change"}}, "atoms_in_the_cell": {"Ge": 25, "Se": 22, "Si": 25, "Te": 28}, "density_g_per_cm3": 4.306, "youngs_modulus_gpa": 29.467, "mean_coordination": 2.98, "mean_bond_length_angstrom": 2.473, "formation_energy_ev_per_atom": -0.05, "static_dielectric_constant": 12.196, "refractive_index": 3.214, "tauc_gap_ev": 0.958, "bulk_modulus_gpa": 21.567, "shear_modulus_gpa": 11.58, "electronic_dielectric_constant": 9.246, "hse06_gap_between_levels_at_gamma_ev": 1.058, "failures": [], "structure_from_the_learned_potential": {"cubic_cell_side_angstrom": 14.47, "positions_angstrom": {"Ge": [[11.603, 6.845, 10.16], [8.101, 7.205, 12.349], [5.563, 0.573, 14.128], [0.146, 1.81, 5.647], [7.1, 9.792, 4.002], [4.176, 9.488, 7.108], [8.696, 4.764, 12.792], [6.583, 12.086, 1.166], [12.197, 10.909, 6.241], [0.072, 10.6, 5.455], [9.819, 8.835, 13.077], [0.774, 9.315, 9.982], [14.067, 13.434, 8.62], [10.901, 10.21, 4.246], [10.027, 2.702, 12.225], [4.668, 10.935, 11.641], [11.808, 3.824, 3.423], [2.14, 10.944, 6.862], [1.298, 11.598, 9.08], [9.584, 9.659, 1.002], [0.382, 11.421, 1.364], [9.716, 12.224, 3.304], [11.759, 7.484, 7.788], [0.868, 5.548, 7.665], [6.675, 3.071, 4.189]], "Se": [[2.926, 8.323, 10.454], [7.326, 3.485, 8.493], [6.316, 14.396, 8.567], [5.735, 10.923, 8.2], [8.456, 1.853, 5.384], [13.363, 1.368, 11.653], [12.592, 10.539, 0.902], [2.242, 3.465, 12.958], [12.2, 12.189, 11.614], [8.911, 6.49, 4.684], [3.112, 6.015, 7.024], [5.893, 6.814, 9.343], [5.229, 5.791, 13.57], [1.303, 5.156, 4.143], [8.488, 4.68, 1.381], [11.289, 2.511, 8.589], [10.14, 13.559, 7.652], [1.776, 6.354, 0.421], [3.88, 3.75, 1.977], [0.083, 2.989, 1.315], [5.449, 2.098, 12.278], [1.791, 1.392, 3.931]], "Si": [[6.35, 4.215, 12.233], [12.407, 9.181, 2.712], [11.168, 9.787, 8.087], [9.076, 2.453, 1.603], [11.941, 2.947, 10.73], [9.997, 2.243, 3.773], [12.316, 13.17, 6.927], [10.653, 0.472, 9.404], [3.896, 7.555, 8.517], [11.076, 10.557, 10.374], [12.987, 5.017, 10.843], [5.798, 4.533, 9.886], [9.08, 8.786, 4.975], [2.157, 13.313, 13.56], [11.77, 8.713, 11.637], [3.393, 4.786, 14.441], [5.621, 2.051, 7.961], [12.591, 14.08, 10.386], [10.099, 5.516, 2.922], [13.091, 14.409, 5.11], [4.568, 12.932, 8.213], [14.411, 4.264, 5.755], [0.612, 4.512, 14.188], [3.297, 12.474, 10.173], [1.756, 3.362, 2.806]], "Te": [[9.245, 12.438, 0.722], [8.673, 10.357, 11.17], [6.83, 9.271, 1.393], [0.928, 4.883, 10.16], [14.29, 13.6, 14.413], [6.397, 12.826, 12.929], [11.284, 0.022, 3.291], [14.187, 8.809, 12.306], [8.797, 0.695, 11.069], [10.869, 1.697, 0.024], [0.878, 1.185, 8.057], [4.683, 2.108, 5.658], [4.837, 8.723, 4.702], [3.326, 0.196, 0.877], [2.779, 10.892, 13.547], [0.142, 8.594, 3.801], [12.826, 5.13, 13.342], [12.032, 4.949, 5.818], [11.427, 7.165, 1.508], [3.8, 3.075, 9.38], [0.237, 12.771, 3.934], [7.416, 12.344, 4.546], [2.457, 0.052, 11.37], [8.74, 9.252, 7.441], [14.383, 8.043, 7.758], [6.975, 1.037, 1.873], [9.17, 5.915, 10.22], [3.371, 13.075, 5.995]]}}, "structure_relaxed_by_dft": {"cubic_cell_side_angstrom": 14.452, "positions_angstrom": {"Ge": [[11.574, 6.848, 10.118], [8.03, 7.213, 12.34], [5.574, 0.58, 14.094], [0.204, 1.798, 5.613], [7.119, 9.798, 3.986], [4.147, 9.478, 7.086], [8.647, 4.772, 12.715], [6.576, 12.142, 1.208], [12.219, 10.908, 6.222], [0.101, 10.584, 5.425], [9.747, 8.873, 13.004], [0.73, 9.239, 9.966], [14.069, 13.401, 8.628], [10.924, 10.201, 4.228], [9.994, 2.724, 12.179], [4.594, 10.882, 11.638], [11.756, 3.778, 3.465], [2.128, 10.925, 6.861], [1.26, 11.532, 9.081], [9.564, 9.68, 0.977], [0.343, 11.421, 1.34], [9.756, 12.23, 3.295], [11.677, 7.489, 7.716], [0.879, 5.511, 7.693], [6.676, 2.982, 4.185]], "Se": [[2.912, 8.313, 10.444], [7.315, 3.434, 8.536], [6.274, 14.343, 8.602], [5.711, 10.908, 8.195], [8.407, 1.687, 5.378], [13.398, 1.403, 11.607], [12.561, 10.502, 0.883], [2.217, 3.445, 12.975], [12.405, 12.127, 11.584], [8.94, 6.515, 4.744], [3.104, 6.027, 7.011], [5.877, 6.804, 9.348], [5.218, 5.805, 13.552], [1.361, 5.125, 4.171], [8.469, 4.681, 1.48], [11.247, 2.454, 8.581], [10.143, 13.492, 7.633], [1.771, 6.38, 0.399], [3.884, 3.781, 1.973], [0.025, 3.06, 1.347], [5.414, 2.103, 12.244], [1.814, 1.357, 3.853]], "Si": [[6.324, 4.214, 12.218], [12.412, 9.126, 2.695], [11.181, 9.8, 8.079], [9.076, 2.442, 1.613], [11.91, 2.953, 10.705], [9.969, 2.199, 3.799], [12.33, 13.159, 6.935], [10.658, 0.403, 9.401], [3.889, 7.552, 8.508], [11.118, 10.611, 10.335], [12.948, 5.023, 10.783], [5.774, 4.526, 9.884], [9.093, 8.806, 4.997], [2.122, 13.306, 13.567], [11.726, 8.716, 11.582], [3.384, 4.799, 14.418], [5.594, 2.013, 7.991], [12.613, 14.068, 10.393], [10.104, 5.497, 2.979], [13.106, 14.394, 5.128], [4.519, 12.898, 8.241], [14.426, 4.237, 5.764], [0.593, 4.536, 14.172], [3.242, 12.423, 10.181], [1.761, 3.353, 2.787]], "Te": [[9.273, 12.436, 0.701], [8.696, 10.514, 11.122], [6.81, 9.322, 1.361], [0.919, 4.862, 10.194], [14.223, 13.609, 14.401], [6.382, 12.796, 12.892], [11.346, 0.045, 3.265], [14.147, 8.735, 12.296], [8.838, 0.602, 11.111], [10.865, 1.733, 0.014], [0.909, 1.156, 8.039], [4.645, 2.158, 5.694], [4.795, 8.828, 4.62], [3.322, 0.179, 0.885], [2.766, 10.874, 13.616], [0.188, 8.59, 3.754], [12.786, 5.093, 13.292], [12.047, 4.9, 5.851], [11.48, 7.091, 1.509], [3.761, 3.078, 9.364], [0.264, 12.756, 3.907], [7.415, 12.399, 4.469], [2.424, 0.035, 11.351], [8.73, 9.374, 7.438], [14.353, 7.988, 7.727], [6.974, 0.993, 1.869], [9.117, 5.963, 10.181], [3.347, 13.097, 6.016]]}}, "run_times": ["melt and quench on a learned NEP in LAMMPS, and an anneal on PET-MAD-S 1.6, 6 runs (100 atoms): 867 to 1,205 s each on 4 vCPUs (AMD EPYC).", "r²SCAN+rVV10 relaxation in VASP, 6 runs (100 atoms): 418 to 1,793 s each on 16 vCPUs (AMD EPYC, Intel Xeon).", "r²SCAN response to a field in VASP, 4 runs (100 atoms): 2,357 to 2,981 s each on 16 vCPUs (AMD EPYC, Intel Xeon).", "r²SCAN+rVV10 force constants in VASP, 4 runs (100 atoms): 427 to 634 s each on 16 vCPUs (AMD EPYC, Intel Xeon).", "r²SCAN+rVV10 elastic constants in VASP, 6 runs (100 atoms): 756 to 1,161 s each on 16 vCPUs (AMD EPYC, Intel Xeon).", "HSE06 levels in VASP, 4 runs (100 atoms): 121 to 192 s each on 16 vCPUs (AMD EPYC, Intel Xeon).", "r²SCAN optical spectrum in VASP, 4 runs (100 atoms): 297 to 700 s each on 16 vCPUs (AMD EPYC, Intel Xeon)."]}